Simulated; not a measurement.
{"formula": "MnCu5Zn8", "space_group": "C2", "property": "plasma frequency and Fermi velocity", "method": {"name": "r²SCAN", "program": "The DFT code and BoltzTraP2 26.3.1", "known_error": "In our tests on 28 metals, its plasma frequencies missed the measured ones by 13% in the median and were mostly too high, most of all in the magnets Fe and FeSn, at 1.7 and 2.6 times the measured."}, "notes": ["BoltzTraP2 interpolated the bands from 792 irreducible k-points. The sums over the Fermi surface are at 300 K, without spin–orbit coupling. The plasma frequency is Drude's, unscreened. All electrons are taken to have one mean free path λ, which isn't calculated. Correlations that make electrons heavier are left out.", "These are the figures of the magnetic order that is given, and can change much with that order.", "The remaining notes are on the crystal's structure and ground state.", "r²SCAN can give a metal moments that are too large, or that the real one lacks, and can choose the wrong order."], "values": {"plasma_frequency_eV": 4.86, "rms_fermi_velocity_1e5_m_per_s": 7.1, "resistivity_times_mean_free_path_1e-16_ohm_m2": 16.2, "lowest_plasma_frequency_eV": 4.67, "highest_plasma_frequency_eV": 5.19, "resistivity_times_mean_free_path_along_best_axis_1e-16_ohm_m2": 15.1, "resistivity_times_mean_free_path_along_worst_axis_1e-16_ohm_m2": 17.0, "spin_polarisation_of_current_percent": 17}, "structure": {"cell": {"a": 11.043, "b": 6.496, "c": 6.412, "beta": 124.75}, "sites": [["Mn", "2a", 0, 0, 0], ["Cu", "2b", 0, 0.2986, 0.5], ["Cu", "4c", 0.0428, 0.6607, 0.7573], ["Cu", "4c", 0.0958, 0.3389, 0.2421], ["Zn", "4c", 0.1147, 0.9514, 0.504], ["Zn", "4c", 0.1818, 0.6969, 0.2281], ["Zn", "4c", 0.1963, 0.3343, 0.9833], ["Zn", "4c", 0.211, 0.5622, 0.641]], "relaxed_in": "r²SCAN", "starting_structure": "a calculated one from the Alexandria database"}, "ground_state": {"method": "r²SCAN", "program": "dft", "energy_above_hull_meV_per_atom": 79, "magnetic_order": "ferromagnetic"}, "notes_on_the_results": {"notes": ["The plasma frequency is 5.19 eV at 17° from a, 4.71 at 17° from the normal to the ab plane and 4.67 along b, with a root mean square of 4.86.", "The resistivity times λ is 15.1 × 10⁻¹⁶ Ω m² at 14° from a, 16.8 at 14° from the normal to the ab plane and 17.0 along b, with a harmonic mean of 16.2.", "The mean plasma frequency is 3.72 eV for the majority spin and 3.13 eV for the minority spin, which add in squares. In these sums the two spins have 0.09 and 0.15 states per eV and atom, with root-mean-square velocities of 8.85 and 5.79 × 10⁵ m/s. With one relaxation time, the current's spin polarisation is 17%, in favour of the majority spin."]}, "run_times": {"this_property": ["r²SCAN single point with band energies, 6 runs (14 atoms, 8×8×8 k-mesh, spin-polarised): from 1.7 min (bands at 116 k-points) to 6.1 min (bands at 282 k-points) on 16 vCPUs, summing to 17 min.", "BoltzTraP2, band interpolation and Boltzmann transport, 3 runs (14 atoms): from 17 s (13 bands, 116 irreducible k-points) to 19 s (14 bands, 792 irreducible k-points) on 4 vCPUs (Intel Xeon), summing to 54 s.", "Together these used 4.6 vCPU-hours."]}}